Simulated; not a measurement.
{"formula": "MgScS2", "space_group": "R-3m", "property": "relaxed structure and formation energy", "method": {"name": "r²SCAN", "program": "dft", "known_error": "On compounds other than oxides and halides in our tests, it missed measured formation enthalpies by 0.06 eV per atom and volumes by 1.6% on average. Its competing phases and elements may have used any of our builds. Put on one zero, their energies agreed within 0.13 meV per atom in nine of ten, but about one magnetic run in fifty ended in another state."}, "notes": ["A learned potential took the relaxation's first steps, and DFT finished it. No distortion of lower symmetry was looked for, except any that an order of spins or orbitals brings, so the crystal may be unstable against one.", "The hull is built from a list of measured and predicted phases of these elements, in the same method. Most of those were relaxed by a learned potential and then loosely by DFT, which in a few left the potential's cell as it was.", "In our tests the cohesive energies of 22 transition metals missed by 0.4 eV per atom on average, and a compound carries its elements' errors in proportion.", "The states at the Fermi level are averaged over about 0.1 eV.", "The formation energy is relative to hcp Mg, hcp Sc (ferromagnetic in r²SCAN, unlike the real metal; the moments lower that metal by about 40 meV per Sc atom) and orthorhombic S₈.", "Our list of phases has no other structure of this formula, so none was compared."], "values": {"formation_energy_eV_per_atom": -1.809, "energy_above_hull_meV_per_atom": 91, "cohesive_energy_eV_per_atom": 4.72, "band_gap_eV": 0.0, "states_at_fermi_level_per_eV_per_atom": 0.42, "unenhanced_sommerfeld_coefficient_mJ_per_K2_per_mol_of_atoms": 1.0, "density_g_per_cm3": 3.13, "volume_Å3_per_atom": 17.68, "magnetic_order": "none", "dimensions_of_bonding": 3, "is_polar": false, "nearest_neighbours_Å": {"Mg–S": 2.58, "Sc–S": 2.63}, "neighbours": {"Mg": "6 S at 2.58 Å [MgS₆ octahedron]", "Sc": "6 S at 2.63 Å [ScS₆ octahedron]", "S": "3 Mg at 2.58 Å and 3 Sc at 2.63 Å"}, "shortest_distances_of_other_pairs_Å": {"Mg–Mg": 3.64, "Sc–Sc": 3.64, "Mg–Sc": 3.73}, "lowest_mixture_of_other_formulas": [{"formula": "MgS", "space_group": "Fm-3m", "share_of_atoms": 0.5, "formation_energy_eV_per_atom": -1.677, "structure_is_from": "the Materials Project"}, {"formula": "ScS", "space_group": "P6_3/mmc", "share_of_atoms": 0.5, "formation_energy_eV_per_atom": -2.123, "structure_is_by_analogy": true}], "energy_above_that_mixture_meV_per_atom": 91}, "structure": {"cell": {"a": 3.639, "c": 18.508}, "sites": [["Mg", "3a", 0, 0, 0], ["Sc", "3b", 0, 0, 0.5], ["S", "6c", 0, 0, 0.2523]], "relaxed_in": "r²SCAN", "before_relaxation": {"source": "a calculated one from the Alexandria database", "space_group": "R-3m", "cell": {"a": 3.644, "c": 18.632}, "sites": [["Mg", "3a", 0, 0, 0], ["Sc", "3b", 0, 0, 0.5], ["S", "6c", 0, 0, 0.2522]]}}, "notes_on_the_results": {"notes": ["Through its 6 S, Mg shares edges with 6 Mg and 6 Sc, and corners with 6 Sc. Through its 6 S, Sc shares edges with 6 Mg and 6 Sc, and corners with 6 Mg.", "No lower state came from starting with parallel or opposed spins."]}, "run_times": {"relaxation_and_ground_state": ["The learned potential PET-MAD, first guess at the structure, which DFT may not use (4 atoms): 12 s on 4 vCPUs (Intel Xeon).", "r²SCAN single point, 9 runs: from 5 s (4 atoms, 196 k-points, spin-polarised) to 17 s (8 atoms, 256 k-points, spin-polarised, light settings) on 4 vCPUs (AMD EPYC), summing to 81 s.", "r²SCAN relaxation (4 atoms, 500 k-points, 5 steps): 8 s on 4 vCPUs (AMD EPYC).", "r²SCAN relaxation (4 atoms, 2,916 k-points, 4 steps): 8 s on 16 vCPUs (AMD EPYC).", "r²SCAN single point with band energies (4 atoms, 784 k-points, bands at 300 k-points): 11 s on 4 vCPUs (AMD EPYC).", "Together these used 9.6 vCPU-minutes."]}}